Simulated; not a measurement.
{"formula": "OsSbAs", "space_group": "Pmn2_1", "property": "refractive index and optical absorption", "method": {"name": "r²SCAN by independent particles, moved to HSE06's gap, without excitons, local fields, phonons or spin–orbit coupling", "program": "dft", "known_error": "In our tests on 54 crystals with direct gaps over 1.2 eV, it missed the refractive index measured below the gap by 3% on average, while Abbe numbers were about a quarter too high, and absorption near the edge was often only half the measured."}, "notes": ["If p, d or f levels of Os and Sb form a band edge, spin–orbit coupling mixes them, which can brighten a weak or forbidden transition, though not one that parity forbids, and can shrink the spread between polarisations.", "The onsets share the error of HSE06's gap. In our tests on 13 compounds of Ru, Rh or Os without moments, to which it gave under 2.3 eV, HSE06's gap was always wider than the measured one, by 0.35 eV on average.", "Coordinates of k are in the reciprocal axes of the conventional cell.", "The remaining notes are on the crystal's structure and ground state.", "With spin–orbit coupling a gap in r²SCAN is usually too narrow, so it needn't be nearer the real one than the gap without."], "caution": "Some of these results are doubtful; see the notes after them.", "structure": {"cell": {"a": 3.147, "b": 5.694, "c": 6.468}, "sites": [["Os", "2a", 0, 0.2289, 0], ["Sb", "2a", 0, 0.4205, 0.369], ["As", "2a", 0, 0.0664, 0.6434]], "relaxed_in": "r²SCAN", "starting_structure": "a calculated one from the Alexandria database"}, "values": {"refractive_index_at_long_wavelengths": 4.03, "electronic_permittivity": 16.3, "refractive_index_at_589_nm": 4.64, "refractive_index_at_589_nm_by_polarisation": {"along a": 4.39, "along b": 5.13, "along c": 4.44}, "birefringence_at_long_wavelengths": 0.507, "birefringence_at_589_nm": 0.734, "abbe_number": null, "onset_of_direct_absorption_at_1_per_μm_eV": 1.53, "onset_above_band_gap_eV": 0.45, "onset_of_direct_absorption_at_10_per_μm_eV": 1.79, "direct_absorption_at_589_nm_per_μm": 17, "efficiency_of_an_ideal_solar_cell_0.5_μm_thick_by_direct_absorption_percent": 19.8}, "ground_state": {"method": "r²SCAN", "program": "dft", "energy_above_hull_meV_per_atom": 22, "magnetic_order": "none"}, "notes_on_the_results": {"notes": ["Every transition is moved up by 0.52 eV, which makes the least direct gap 1.53 eV, as in HSE06. The band gap in HSE06 is 1.08 eV, and without phonons nothing is absorbed between the two.", "The transition across r²SCAN's least direct gap, at a point near k = (0.25, 0, 0.26), is weak: its Kane energy 2|p|²/m is 0.41 eV, as a mean over polarisations (0.02 along a, 0.00 along b and 1.2 along c). The first transition at that point whose mean Kane energy is 1 eV or more lies 1.92 eV higher.", "Some polarisation reaches 1 per μm at 1.53 eV, and at 1.79 eV all of them do, a spread of 0.26 eV. By axis, it is first reached at 1.64 eV along a, 1.79 eV along b and 1.53 eV along c.", "Up to 9 eV, the mean ε₂, smoothed by 0.1 eV, has a peak of 31 at 4.6 eV.", "Light of 589 nm lies above the direct gap, so the index there is the real part of a complex one, which we haven't tested and which can change fast with the wavelength. The mean index doesn't rise from 656 nm to 486, where it is 4.69 and 4.57, so it has no Abbe number.", "Sunlight (AM1.5G) offers 44.7 mA/cm² above the band gap of 1.08 eV, of which a film 500 nm thick on a mirror, with no reflection at its front, absorbs 27.8 by direct transitions. With only the radiative loss of a perfect absorber with that gap, a film's efficiency would be 19.8%. With so indirect a gap a real film also absorbs with a phonon's help, as silicon does, and could be far more efficient.", "Spin–orbit coupling, which is left out, narrows the least direct gap by 0.11 eV, and may move the onsets by as much.", "The remaining notes are on the crystal's structure and ground state.", "Without spin–orbit coupling, a narrow gap in r²SCAN of a compound of Sb, Te, Hg or Tl can be too wide as well as too narrow."]}, "run_times": {"this_property": ["HSE06 single point with band energies (6 atoms, 180 k-points, bands at 12 k-points): 16 s on 16 vCPUs (AMD EPYC).", "r²SCAN single point with independent-particle optics (6 atoms, 270 k-points, 135-point k-mesh for the optics, 80 bands, k·p interpolation between the k-points): 30 s on 4 vCPUs (AMD EPYC).", "r²SCAN single point with independent-particle optics (6 atoms, 270 k-points, 1 k-point for the optics, 20 empty bands): 17 s on 4 vCPUs (AMD EPYC).", "Together these used 7.4 vCPU-minutes."]}}